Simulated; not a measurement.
{"material": "amorphous Al₄₃B₃₁Si₁₈Ba₈ oxynitride with 34% N", "nominal_atomic_percent": {"Al": 18.5, "B": 13.33, "Ba": 3.44, "N": 19.38, "O": 37.61, "Si": 7.74}, "how_its_cells_were_made": "The learned potential PET-MAD-S 1.6 cooled 6 melts of about 98 atoms (starting temperature 3800 to 4400 K) at 100 to 120 K/ps, with its pressure corrected to DFT's, to 45% of their starting temperature, and then to 300 K in a few ps. VASP, in r²SCAN+rVV10 without spin, then relaxed each glass's atoms and volume at 0 K. Springs kept the hot anions from pairing. So fast a quench leaves more disorder than a real glass has, and the composition may really crystallise or unmix.", "caution": "Some of these results are doubtful; see the notes after them.", "cell": "Number 4 of 6. One cell's values scatter about the glass's.", "atoms_in_the_cell": {"Al": 18, "B": 13, "Ba": 3, "N": 19, "O": 37, "Si": 8}, "structure": {"method": "A learned potential's quench, last relaxed in r²SCAN+rVV10 by our DFT code.", "cubic_cell_side_angstrom": 10.629, "positions_angstrom": {"Al": [[1.88, 2.13, 3.06], [9.03, 2.71, 8.01], [6.63, 9.09, 7.6], [4.63, 2.67, 0.45], [0.75, 4.38, 9.04], [9.49, 6.06, 7.65], [5.61, 6.74, 10.06], [9.94, 3.23, 1.11], [4.68, 0.82, 2.94], [2.39, 4.62, 1.33], [9.75, 0.67, 10.58], [1.97, 10.3, 1.56], [6.05, 3.4, 8.55], [8.84, 8.69, 3.32], [5.42, 5.01, 2.34], [0.63, 2.44, 5.76], [1.65, 2.03, 0.11], [6.98, 4.53, 0.2]], "B": [[7.9, 7.61, 5.78], [2.85, 6.14, 10.0], [8.47, 4.73, 2.04], [4.35, 10.24, 8.32], [8.82, 1.18, 2.78], [6.16, 9.06, 2.17], [2.83, 0.89, 5.76], [0.76, 7.42, 7.46], [1.59, 5.17, 6.31], [7.3, 6.89, 1.95], [0.12, 0.11, 3.57], [6.86, 2.79, 2.99], [9.7, 8.73, 0.72]], "Ba": [[4.15, 8.56, 5.01], [7.51, 0.78, 5.66], [8.69, 4.39, 4.89]], "N": [[0.84, 4.27, 5.29], [9.34, 10.51, 3.55], [4.15, 4.24, 1.29], [3.89, 1.05, 4.83], [1.81, 5.37, 10.27], [6.33, 6.24, 1.03], [9.5, 9.44, 10.24], [4.44, 3.72, 5.89], [7.05, 4.05, 2.32], [7.22, 8.2, 2.55], [2.27, 1.97, 6.55], [9.38, 1.51, 1.5], [6.34, 5.24, 8.99], [2.74, 5.8, 5.41], [7.91, 6.46, 6.73], [10.2, 7.68, 8.17], [7.85, 1.92, 3.48], [5.47, 2.46, 3.41], [9.78, 4.41, 8.2]], "O": [[9.65, 4.15, 2.6], [2.86, 3.37, 3.85], [2.21, 10.26, 5.93], [0.31, 10.19, 7.96], [8.89, 7.77, 4.86], [3.0, 10.28, 8.41], [0.67, 6.18, 6.83], [7.31, 2.86, 7.49], [2.14, 4.4, 7.55], [5.45, 9.84, 3.09], [3.28, 9.54, 0.74], [0.38, 3.04, 10.13], [6.84, 8.51, 5.92], [8.71, 4.49, 0.52], [6.19, 3.01, 10.29], [5.18, 6.25, 6.61], [9.9, 8.24, 1.86], [5.1, 10.4, 9.45], [5.79, 9.07, 0.83], [0.96, 0.44, 0.32], [3.86, 6.89, 9.82], [6.21, 7.69, 8.59], [1.89, 8.18, 7.31], [0.66, 1.43, 4.13], [1.37, 3.06, 1.65], [9.18, 1.42, 9.16], [3.23, 2.05, 10.28], [9.69, 2.17, 6.4], [5.1, 9.94, 7.21], [8.24, 9.64, 7.87], [2.92, 0.97, 2.35], [8.33, 6.12, 2.42], [4.39, 2.95, 8.28], [5.11, 0.97, 1.14], [1.86, 5.52, 2.74], [5.05, 5.66, 3.99], [1.07, 9.94, 3.01]], "Si": [[3.3, 3.2, 7.15], [4.32, 2.69, 4.57], [4.41, 5.37, 5.46], [1.98, 4.86, 4.17], [6.48, 6.26, 7.66], [4.7, 10.21, 0.38], [9.67, 9.26, 8.54], [1.79, 9.81, 7.45]]}}, "density": {"method": "The volume that VASP's r²SCAN+rVV10 gave after the learned potential's quench.", "known_error": "It was 4% from the measured density (root mean square) in 45 oxide glasses and dense films.", "g_per_cm3": 2.93}, "thermal_conductivity": {"method": "Calculated by the harmonic theory of Allen and Feldman, in r²SCAN+rVV10 without spin, by our plane-wave PAW DFT code. That relaxed the cell's atoms again at its volume, to 0.003 eV/Å, and found its force constants by perturbation theory, at 500 eV and Γ. They were interpolated to 4×4×4 wavevectors, with the long-ranged forces of the Born charges. A mode's diffusivity sums its couplings to the others by the heat flux, and we gave that sum's delta function a Gaussian's standard deviation of 1.7 meV, which is four spacings of the lower half of the modes. The modes have Bose–Einstein statistics, and the structure is frozen at every temperature. Anharmonicity, the long free paths of sound waves, any electrons' heat and a film's interfaces are left out.", "known_error": "It usually reads low, and it failed its check on films. For about 55 bulk oxide glasses at room temperature, it gave a median 0.8 of the measured value, and 0.65 to 1.1 for eight in ten. About a quarter of those were measured as diffusivities, which we multiplied by our own heat capacities. For 19 oxide and nitride films the median was 0.8 too, but that range was 0.5 to 1.6, and it predicted the changes between one laboratory's films no better than assuming none. In–Zn and In–Ga–Zn oxides read 0.45 to 0.75, and no oxide of Hf or Zr could be checked. Other temperatures are nearly unchecked, and the cold values can be much lower still, as Si₃N₄'s was at 100 K.", "at_300_k_w_per_m_k": 0.852, "along_x_y_and_z_at_300_k_w_per_m_k": [0.957, 0.782, 0.816], "by_temperature_w_per_m_k": {"100 K": 0.362, "150 K": 0.542, "200 K": 0.676, "250 K": 0.776, "300 K": 0.852, "400 K": 0.953, "500 K": 1.01, "600 K": 1.05}}, "dielectric_response": {"method": "Perturbation theory in r²SCAN+rVV10 by our DFT code, on a shifted 2×2×2 mesh, with the ions' part from the harmonic modes at Γ. One soft mode can dominate that part in a cell.", "known_error": "These weren't themselves checked against measurements. In 356 oxide cells both constants were a median 2% above those of a method in VASP, whose static constant erred by about 25% against measured oxides. That one was 1.6 to 1.8 times too high for five of nine films with much La or Zr, and only 0.4 to 0.6 of the four highest measured constants, those of Nb₂O₅, SrTa₂O₆, LaLuO₃ and a bismuth borate.", "electronic_dielectric_constant": 2.99, "static_dielectric_constant": 7.68, "mean_born_charges_e": {"Al": 2.66, "B": 2.0, "Ba": 2.64, "N": -2.12, "O": -1.81, "Si": 3.14}}, "notes_on_the_results": {"caution": ["In this cell, as last relaxed in r²SCAN+rVV10 by our DFT code, boron has only two neighbours within 2 Å at 2 of 13 sites. The learned potential's fast quench often leaves such atoms, which a real glass needn't have. In r²SCAN+rVV10, cells with them typically have a harmonic mode at 1,800 to 2,100 cm⁻¹, which cells without them lack."]}, "run_times": ["r²SCAN+rVV10 relaxation, perturbation theory with a field and Allen–Feldman sums in our DFT code (98 atoms): 404 s on 16 vCPUs (AMD EPYC)."]}